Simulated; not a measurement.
{"formula": "Ti6MoZn5", "space_group": "Cmmm", "property": "Bader charges", "method": {"name": "r²SCAN, with Bader's analysis of the density", "program": "our DFT code", "known_error": "In our tests on over 100 crystals, our DFT code's and VASP's mean charges of an element differed by 0.01 e in the median, and by about 0.3 e at most, in perchlorates, where our DFT code's match a calculation with all the electrons."}, "notes": ["Sites are numbered by element in the order of the structure's list, and are given only where an element's atoms differ by 0.05 e or more.", "A Bader charge is not an oxidation state: in a salt it's usually smaller, and in an alloy it also counts how the atoms share the space.", "Our own script averages the atoms' charges, and gives any maximum of the density on a bond between two like atoms of a non-metal or metalloid to those atoms.", "Electrons between the atoms, as in an electride, count as an atom's unless the density has a maximum there."], "structure": {"cell": {"a": 4.45, "b": 13.294, "c": 6.232}, "sites": [["Ti", "4k", 0, 0, 0.2486], ["Ti", "8n", 0, 0.3349, 0.2464], ["Mo", "2b", 0.5, 0, 0], ["Zn", "2c", 0.5, 0, 0.5], ["Zn", "4i", 0, 0.1635, 0], ["Zn", "4j", 0, 0.1685, 0.5]], "relaxed_in": "r²SCAN", "starting_structure": "a calculated one from the Alexandria database"}, "values": {"mean_charges_e": {"Ti": 1.14, "Mo": -1.45, "Zn": -1.08}, "charges_of_unlike_sites_e": {"Zn1": -1.05, "Zn2": -1.05, "Zn3": -1.12}, "mean_basin_volumes_Å3": {"Ti": 11.6, "Mo": 22.6, "Zn": 18.5}}, "ground_state": {"method": "r²SCAN", "program": "our DFT code", "energy_above_hull_meV_per_atom": 12, "magnetic_order": "none"}, "run_times": {"this_property": ["Our DFT code, r²SCAN single point with Bader charges (12 atoms, 480 k-points): 74 s on 4 vCPUs (AMD EPYC)."]}}